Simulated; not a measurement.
{"formula": "FeNb2O6", "space_group": "P4_2/mnm", "property": "magnetic ordering temperature, exchange couplings and magnons", "method": {"name": "r²SCAN+U (U = 2.5 eV on Fe) fit to collinear orders' energies, with a classical Monte Carlo", "program": "The DFT code and UppASD 6.0.2", "known_error": "On oxides and fluorides with a U it was mostly too low, and came within a quarter of the measured ordering temperature for 7 of 9 in our first test but only 1 of 11 in a second, where it gave 0.1 to 2 times the measured one, and it was far too high for a ferromagnetic iodide."}, "notes": ["These values belong to the calculated collinear order, which may well not be the real one, and another order would have others.", "The couplings are from the energies of collinear orders, with the relaxed crystal held. 13 runs were made, in cells of up to 36 atoms. The k-meshes have 24 to 75 points.", "The model leaves out anisotropy, which can hold a collinear order against a small gain.", "The Curie–Weiss temperature is much rougher than an ordering temperature, and can have the wrong sign where couplings compete.", "A coupling's neighbours are the number of such pairs that an atom of its first site has, on average.", "With the same couplings, quantum spins S would have mean-field and Curie–Weiss temperatures (S + 1)/S times as large as these classical ones.", "With a U the couplings and magnons may still be too strong. Classical spins order too low, which can hide that in the temperature.", "The remaining notes are on the crystal's structure and ground state.", "In our tests on oxides, the gap in r²SCAN with a U missed measured ones by 0.5 eV on average, and was about as often too wide as too narrow.", "r²SCAN+U can choose the wrong magnetic order, or give one to a crystal that really has none."], "caution": "Some of these results are doubtful; see the notes after them.", "structure": {"cell": {"a": 4.776, "c": 9.175}, "sites": [["Fe", "2a", 0, 0, 0], ["Nb", "4e", 0, 0, 0.3305], ["O", "4f", 0.311, 0.311, 0], ["O", "8j", 0.2934, 0.2934, 0.3209]], "relaxed_in": "r²SCAN+U (U = 2.5 eV on Fe)", "starting_structure": "a guess, made by putting other elements into another crystal's structure, and relaxing or resizing it with learned potentials"}, "values": {"neel_temperature_K": null, "mean_field_temperature_K": null, "curie_weiss_temperature_K": -6.1, "model_keeps_the_order": false, "magnon_bandwidth_meV": null, "mean_spins_with_what_they_induce_μB": {"Fe": 4.0}, "chief_couplings": [{"pair": "Fe–Fe", "distance_Å": 4.78, "neighbours": 4, "spins": "half opposed", "J_meV": 0.12}, {"pair": "Fe–Fe", "distance_Å": 5.7, "neighbours": 8, "spins": "half opposed", "J_meV": 0.29}, {"pair": "Fe–Fe", "distance_Å": 6.75, "neighbours": 2, "spins": "opposed", "J_meV": -2.17}, {"pair": "Fe–Fe", "distance_Å": 9.17, "neighbours": 2, "spins": "parallel", "J_meV": -0.01}]}, "ground_state": {"method": "r²SCAN+U", "program": "dft", "energy_above_hull_meV_per_atom": 24, "magnetic_order": "antiferromagnetic"}, "notes_on_the_results": {"notes": ["They are fitted to E = −Σ J e·e over pairs of unit vectors, so a positive J favours parallel spins. There are 4 couplings, out to 9.2 Å, which take in those of longer bonds. The fit has no separate term for 2 bonds within that reach, the shortest at 6.75 Å, so their couplings are either missing or taken in by others. The fit misses the energies by 0.00 meV per spin, where those energies span 5.3 meV per spin.", "All of one atom's couplings add up to: Fe +4.32 meV. In such a sum each counts as positive where it favours this order. In the model, parallel spins lie 2.9 meV per spin above this order, with the structure held.", "Cooled in UppASD, the model ends in a spiral or canted state, 0.07 meV per spin below this order. That gain is 3.3% of the cooled state's energy. In that state the Fe–Fe pairs at 5.70 Å that are opposed in this order have a mean cosine of +0.13, and the Fe–Fe pairs at 5.70 Å that are parallel in this order have a mean cosine of +0.13.", "In a classical Monte Carlo (UppASD) the cooled state orders at 2.5 K, against 17 K in mean field. Since that state isn't the collinear order that was calculated, neither of its temperatures is given as a value. In one direction its order has next to no stiffness, since its layers or chains are hardly coupled or since couplings cancel, and a lone layer or chain of such spins never quite orders. So the Monte Carlo's figure is only an estimate: the temperature at which the order spreads across the finite sample that was simulated, or across one of its layers. Whether and where the real crystal orders would depend on its anisotropy and on quantum fluctuations, which are left out.", "The remaining notes are on the crystal's structure and ground state.", "The crystal lies 24 meV per atom above another structure of this formula, a measured one (COD 1008356) in space group Pbcn."]}, "run_times": {"this_property": ["r²SCAN+U single point, 10 runs (spin-polarised): from 13 s (18 atoms, 75 k-points) to 46 s (36 atoms, 24 k-points) on 4 vCPUs (AMD EPYC), summing to 5.2 min.", "r²SCAN+U single point, 3 runs (36 atoms, spin-polarised): from 13 s (24 k-points) to 15 s (32 k-points) on 16 vCPUs (AMD EPYC), summing to 43 s.", "UppASD, classical Heisenberg Monte Carlo temperature scan with the model's ground state (4 spins and 32 couplings per cell, supercells of some thousands of spins): 57 s on 16 vCPUs (AMD EPYC).", "Together these used 48 vCPU-minutes."]}}